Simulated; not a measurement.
{"formula": "CaLa2O4", "space_group": "Pnma", "property": "Seebeck coefficient against doping and temperature", "of": {"carriers": "electrons"}, "method": {"name": "Boltzmann equation at a constant relaxation time, on r²SCAN's bands with spin–orbit coupling", "program": "The DFT code and BoltzTraP2 26.3.1", "known_error": "In our only tests with gaps over 1 eV in r²SCAN, on three oxides and TiCoSb, whose gaps reach 2.2 eV, it fell short of all 14 measured coefficients, typically by a third. Our checks add no k-points between the lines that a note describes, so a value can occasionally be off by several times what they show, above all where many bands cross near an edge, as in a supercell."}, "notes": ["Each mass is that of one parabolic band with as many electrons and the same conductivity or Seebeck coefficient.", "The values without an axis are for grains of all orientations side by side.", "While one sign of carrier conducts, the coefficient depends on how the relaxation time changes with energy, and not on its length. The second set of values has scattering in proportion to the density of states, which in doped crystals missed measurements by more, nearly always falling short, and sometimes had the wrong sign.", "The highest power factor is sought among the dopings of 10¹⁷ to 10²¹ per cm³ that give the coefficient the carriers' own sign, and leave the Fermi level within 0.5 eV of the gap.", "Doping only moves the Fermi level in the static crystal's bands, which is crude at 10²¹ per cm³. Phonon drag and polarons are left out, and whether the crystal can be so doped or so heated isn't calculated.", "The remaining notes are on the crystal's structure and ground state.", "The gap in r²SCAN is typically 20 to 30% too narrow, by our tests."], "caution": "The crystal's structure or ground state is in some doubt; see the notes after the results.", "values": {"net_doping_per_cm3": [1e+18, 1e+19, 1e+20, 1e+21], "seebeck_coefficient_microvolt_per_K": {"300 K": [-527, -331, -152, -38], "600 K": [-622, -424, -232, -72], "900 K": [-671, -473, -278, -99]}, "seebeck_coefficient_with_scattering_by_density_of_states_microvolt_per_K": {"300 K": [-476, -281, -106, -3], "600 K": [-564, -367, -178, -21], "900 K": [-614, -416, -221, -43]}, "seebeck_coefficient_by_axis_microvolt_per_K": {"a": {"300 K": [-527, -331, -154, -41], "600 K": [-629, -431, -240, -79], "900 K": [-680, -482, -287, -107]}, "b": {"300 K": [-524, -328, -148, -38], "600 K": [-615, -417, -226, -75], "900 K": [-670, -472, -277, -109]}, "c": {"300 K": [-528, -332, -152, null], "600 K": [-619, -421, -229, null], "900 K": [null, null, null, null]}}, "conductivity_over_relaxation_time_1e18_per_ohm_m_s": {"300 K": [0.022, 0.22, 2.1, 17], "600 K": [0.02, 0.2, 1.9, 15], "900 K": [0.017, 0.17, 1.7, 13]}, "conductivity_over_relaxation_time_by_axis_1e18_per_ohm_m_s": {"a": {"300 K": [0.022, 0.22, 2.1, 19], "600 K": [0.021, 0.21, 2.0, 17], "900 K": [0.018, 0.18, 1.8, 15]}, "b": {"300 K": [0.013, 0.13, 1.2, 8.7], "600 K": [0.011, 0.11, 1.1, 8.0], "900 K": [0.0096, 0.096, 0.93, 7.1]}, "c": {"300 K": [0.03, 0.3, 2.9, null], "600 K": [0.027, 0.27, 2.6, null], "900 K": [null, null, null, null]}}, "fermi_level_above_the_conduction_band_bottom_eV": {"300 K": [-0.09, -0.03, 0.05, 0.24], "600 K": [-0.25, -0.13, 0.0, 0.22], "900 K": [-0.43, -0.25, -0.06, 0.19]}, "conductivity_mass_in_electron_masses": {"300 K": [1.3, 1.3, 1.4, 1.7], "600 K": [1.4, 1.4, 1.5, 1.9], "900 K": [1.7, 1.7, 1.7, 2.2]}, "seebeck_mass_in_electron_masses": {"300 K": [1.3, 1.3, 1.3, 1.3], "600 K": [1.4, 1.4, 1.4, 1.2], "900 K": [1.3, 1.3, 1.3, 1.2]}, "highest_power_factor_over_relaxation_time_1e10_W_per_m_K2_s": {"300 K": null, "600 K": 12, "900 K": 17}, "doping_at_that_power_factor_per_cm3": {"300 K": null, "600 K": 3e+20, "900 K": 4e+20}, "seebeck_coefficient_at_that_power_factor_microvolt_per_K": {"300 K": null, "600 K": -152, "900 K": -173}, "gap_of_these_bands_eV": 3.47}, "structure": {"cell": {"a": 10.267, "b": 3.614, "c": 11.965}, "sites": [["Ca", "4c", 0.2514, 0.25, 0.1394], ["La", "4c", 0.0643, 0.25, 0.8767], ["La", "4c", 0.1046, 0.25, 0.3914], ["O", "4c", 0.0587, 0.25, 0.5937], ["O", "4c", 0.2668, 0.25, 0.7946], ["O", "4c", 0.3358, 0.25, 0.504], ["O", "4c", 0.5389, 0.25, 0.302]], "relaxed_in": "r²SCAN", "starting_structure": "a guess, made by putting other elements into a known structure and scaling its cell"}, "ground_state": {"method": "r²SCAN", "program": "dft", "energy_above_hull_meV_per_atom": 131, "magnetic_order": "none"}, "notes_on_the_results": {"notes": ["The bands have a gap of 3.47 eV, against a gap of 3.49 eV without spin–orbit coupling. r²SCAN puts empty f bands too low and filled ones too high, so these results would be unreliable if the narrow f bands of La lay near a band edge, which this calculation doesn't tell.", "Within 0.3 eV of their bottom, the conduction bands have minima at Γ (one valley).", "The sums count the calculated bands' states within 1.2 eV of the band edges, with BoltzTraP2's limit on the Fermi function's argument (fd._FD_XMAX) set to 60. For the second set, our script finds the mean squared velocity at each energy in bins of 0.005 meV, on up to eight randomly shifted k-meshes.", "BoltzTraP2 interpolated the bands from 432 k-points that symmetry leaves distinct, and misses further points near the edges by about 2 meV. The crystal's lattice planes lie up to 12.0 Å apart, so each k-point near a band edge was put on a line of 16 across the zone, at right angles to those planes. As a check, the sums were repeated with lines of half as many, and with a Fourier series that is smoother from one line to the next, each time with other random shifts. That changes the given tables of Seebeck coefficients and conductivities by 5% or less, with a coefficient's size taken as at least 86 μV/K and at most 500. Any that it changes by over 5%, or doesn't give, is null, as is an axis's coefficient wherever its conductivity is. So is any mass or power factor that rests on one, or itself changes by over 10%, or whose best doping isn't settled.", "The remaining notes are on the crystal's structure and ground state.", "The crystal's relaxation moved far from the starting structure."]}, "run_times": {"this_property": ["r²SCAN+SOC single point with band energies, 2 runs (28 atoms, 24 k-points): 73 s (bands at 27 k-points) and 3.6 min (bands at 116 k-points) on 16 vCPUs (Intel Xeon).", "r²SCAN+SOC single point with band energies, 2 runs (28 atoms, 24 k-points): 3.8 min (bands at 168 k-points) and 4.5 min (bands at 167 k-points) on 16 vCPUs (Intel Xeon).", "BoltzTraP2, band interpolation and Boltzmann transport, 3 runs (28 atoms, 27 bands): from 16 s (240 irreducible k-points) to 27 s (432 irreducible k-points) on 4 vCPUs (AMD EPYC), summing to 69 s.", "BoltzTraP2, band interpolation and search for valleys (28 atoms, 27 bands, 103 irreducible k-points): 2 s on 4 vCPUs (AMD EPYC).", "Together these used 3.6 vCPU-hours."]}}